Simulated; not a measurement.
{"formula": "Sc3Cu8In", "space_group": "P3m1", "property": "optical response and colour of a metal", "method": {"name": "r²SCAN", "program": "dft", "known_error": "In our tests on 21 metals, its reflectance near 633 nm missed the measured one by 4 percentage points in the median, but by 19 to 28 in copper, TiN and AuAl₂, and in an earlier test by 38 in VN."}, "notes": ["The spectrum is that of independent particles, without local fields or spin–orbit coupling. The free electrons' damping isn't calculated, but taken as 0.1 eV. The transitions between bands are smeared by 0.1 eV, and their lifetimes, which would smooth peaks and dips, are left out.", "A reflectance is a flat surface's at normal incidence, and the colour is that of its mirror reflection in daylight. They and ε are means over polarisations. The film is free-standing and has that mean ε, and the sunlight is AM1.5G. The sphere is far smaller than the wavelength, and a value for a range is a mean over photon energy.", "r²SCAN puts the filled d bands of Cu too high, so any transitions from them begin too low, in a true metal by some tenths of an eV.", "The lowest plasmon is taken as the first energy at which ε₁ rises through zero with an ε₂ under 2, or under 5 if that zero is sharp. The strongest peak of energy loss can lie far higher. Over 8 eV ε₁ often grazes zero, so the plasmon can be many eV wide, and another zero could have counted. Its energy hasn't been tested against measurement."], "values": {"unscreened_plasma_energy_of_free_electrons_eV": 3.06, "least_unscreened_plasma_energy_over_polarisations_eV": 2.82, "polarisation_of_plasmon_and_onset": "across c", "lowest_plasmon_eV": 12.57, "interband_onset_eV": null, "reflectance_percent": {"450 nm": 53, "550 nm": 57, "633 nm": 59, "650 nm": 60}, "permittivity_at_633_nm": {"ε1": -6.0, "ε2": 18}, "interband_ε2": {"0.5 eV": 119, "0.75 eV": 67, "1 eV": 41, "1.25 eV": 34, "1.5 eV": 26, "2 eV": 18, "3 eV": 11, "5 eV": 7.2}, "plasmonic_quality_−ε1/ε2_at_633_nm": 0.33, "colour_CIELAB": {"L*": 80, "a*": 2, "b*": 3, "C*": 4}, "sunlight_absorbed_by_an_opaque_piece_percent": 36, "daylight_through_a_10_nm_film_percent": 26, "width_of_hyperbolic_range_eV": 0.0, "absorption_of_a_small_sphere_in_water_um2_per_um3": {"400 to 700 nm": 19, "700 to 1350 nm": 4.6}, "mean_interband_ε2_from_800_to_2500_nm": 52}, "structure": {"cell": {"a": 4.984, "c": 8.157}, "sites": [["Sc", "1a", 0, 0, 0], ["Sc", "1a", 0, 0, 0.3802], ["Sc", "1b", "1/3", "2/3", 0.5188], ["Cu", "1c", "2/3", "1/3", 0.4426], ["Cu", "1c", "2/3", "1/3", 0.9439], ["Cu", "3d", 0.4981, 0.5019, 0.1976], ["Cu", "3d", 0.8349, 0.1651, 0.6917], ["In", "1b", "1/3", "2/3", 0.8911]], "relaxed_in": "r²SCAN", "starting_structure": "a calculated one from the Alexandria database"}, "ground_state": {"method": "r²SCAN", "program": "dft", "energy_above_hull_meV_per_atom": 31, "magnetic_order": "none"}, "notes_on_the_results": {"notes": ["The free electrons' plasma energy is 3.06 eV (3.2 across c and 2.8 along c). The plasmon is given for light polarised across c, where the crystal conducts best. With the transitions between bands, the lowest plasmon lies at 12.57 eV, where that polarisation's ε₁ rises through zero and ε₂, with the free electrons' part, is 1.1.", "For light polarised across c, the ε₂ of the transitions between bands is already over 1 at 0.3 eV, the lowest energy that is looked at, so no onset is given. A clear window, in which it stays under 1 just above the plasmon, is looked for only where the plasmon lies under 5 eV.", "At 633 nm, depending on the polarisation, it reflects 60% across c and 57% along c, a contrast of 3 points.", "The absorption of a small sphere of it in water has no strong, clear peak between 0.5 and 5 eV, but rises to 73 μm² per μm³ by 5 eV. The sphere's plasmon needs ε₁ near −3.5 and a small ε₂.", "From 0.3 eV, the lowest energy that is looked at, to 0.39 eV, ε₁ is negative for one polarisation and positive for another. But to count as hyperbolic it has to be larger in size than ε₂ in both, and no such range is 0.05 eV wide. Within that stretch it comes nearest at 0.34 eV, where ε is −27 + 199i across c and 26 + 198i along c."]}, "run_times": {"this_property": ["r²SCAN single point with independent-particle optics (12 atoms, 450 k-points, 170 bands, k·p interpolation between the k-points): 2.5 min on 4 vCPUs (AMD EPYC)."]}}